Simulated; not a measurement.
{"formula": "AgZnPO4", "space_group": "P2_1", "property": "point defect", "of": {"defect": "interstitial Ag"}, "method": {"name": "HSE06 supercell at one k-point, with the atoms held where r²SCAN left them after a search in PBEsol, and corrected for its size", "program": "VASP 6.6.1, with our DFT code for the band gap and the permittivities, and pydefect 0.10.1 for the correction"}, "notes": ["Charges from +3 to −1 were calculated, in a supercell of 56 atoms whose images lie 9.7 Å apart. There, at one mean-value k-point, away from Γ, VASP relaxed ten defect structures with PBEsol, and then, with r²SCAN, the best at each charge that the defect held. A relaxation stops, often at its first step in the second functional, once it is predicted to gain under 4 meV more in the first or 8 meV in the second, and that gain is counted. One that runs out of steps may have up to 50 meV left. The size correction (after Kumagai and Oba) uses a static permittivity of 8.0 to 8.6 by axis.", "VASP then ran HSE06 on four of the defect's structures and on the perfect cell, with the atoms held. Those are the states that were stable in r²SCAN or might become so, with any other spin that lay lowest in PBEsol but that neither of the two could hold, and the hybrid hasn't tested any other charge. The valence-band top is the perfect cell's highest level, moved by r²SCAN's step from its k-point to the true top, and the gap of 3.9 eV is HSE06's by our DFT code.", "Where Ag has a partly filled d or f shell, its levels are less sure, since its structures and spins come from semilocal functionals, and a hybrid too can misplace such a shell.", "Only its likeliest places were calculated, so a lower one may have been missed. Only the nearest neighbours are listed, so longer bonds may be left out.", "The remaining notes are on the crystal's structure and ground state.", "r²SCAN puts Cu's and Ag's filled d levels too high, so such a compound's gap is typically 0.8 to 1.5 eV too narrow, and can close."], "caution": "Some of these results are doubtful; see the notes after them.", "structure": {"cell": {"a": 5.009, "b": 8.322, "c": 8.889, "beta": 90.42}, "sites": [["Ag", "2a", 0.0392, 0, -0.0018], ["Ag", "2a", 0.459, 0.0055, 0.5073], ["Zn", "2a", 0.0555, 0.6927, 0.6689], ["Zn", "2a", 0.4785, 0.6879, 0.171], ["P", "2a", 0.0211, 0.3098, 0.6652], ["P", "2a", 0.4368, 0.2979, 0.1655], ["O", "2a", 0.1574, 0.7789, 0.474], ["O", "2a", 0.1641, 0.8195, 0.1967], ["O", "2a", 0.1734, 0.4703, 0.6519], ["O", "2a", 0.2301, 0.1745, 0.6821], ["O", "2a", 0.2565, 0.798, 0.8266], ["O", "2a", 0.3243, 0.2101, 0.3039], ["O", "2a", 0.3289, 0.4717, 0.163], ["O", "2a", 0.3403, 0.2139, 0.0199]], "relaxed_in": "r²SCAN", "starting_structure": "a calculated one from the Alexandria database"}, "values": {"host_band_gap_eV": 3.89, "stable_charges": null, "transition_levels": [{"charges": "+1/-1", "above_valence_band_eV": null, "below_conduction_band_eV": null}]}, "ground_state": {"method": "r²SCAN", "program": "our DFT code", "energy_above_hull_meV_per_atom": 9, "magnetic_order": "none"}, "notes_on_the_results": {"notes": ["As the Fermi level rises through the gap, the defect's charge seems to go from +1 to −1. (+1/−1) isn't settled: at a charge of 0, the study in r²SCAN, with self-interaction taken out, traps its electron, and the hybrid binds it less than that study does, and by under 0.6 eV if at all, on a structure from that study. Whatever that state's energy, the charges +1 and −1 cross 3.20 eV above the valence-band top and 0.69 eV below the conduction-band bottom, so the donor level is at least that deep. The charge of −1 may not be stable at all, since the state at a charge of 0 may lie lower.", "Counting from the valence-band top, the study from r²SCAN's energies, in the same gap, has (+1/0) at 2.99 eV; (0/−1) at 3.04 eV. That study's energy at a charge of 0 isn't plain r²SCAN's, whose self-interaction tends to spread a carrier. The trapped electron's energy is taken from its orbital, as calculated in the same structure without that carrier. Not all of that study's levels are settled.", "At a charge of +1, it has 6 O at 2.32 to 2.70 Å, 1 Zn at 2.71 Å, 1 P at 2.81 Å and 1 Ag at 2.82 Å. At a charge of −1, it has 3 O at 2.42 to 2.46 Å, 2 Zn at 2.56 to 2.77 Å, 2 Ag at 2.69 Å and 1 P at 2.95 Å, and 2 O atoms have moved 0.9 to 1.2 Å off their sites.", "With self-interaction taken out, the study in r²SCAN traps an electron 0.91 eV from the conduction-band bottom, at a charge of 0. Methods can differ by half an eV or more on such a carrier, even on one structure.", "These further numbers aren't settled. A state at a charge of 0 isn't counted, since a carrier is bound less than in r²SCAN with its self-interaction taken out. If it is counted, then by HSE06's own states, at +1, 0 and −1, the metastable (+1/0) lies 0.52 eV below the conduction-band bottom.", "HSE06 often makes so wide a gap too narrow, by a few tenths of an eV or, in the widest, by over 2 eV, so levels may lie further from one edge or both than is given, and one just inside the true gap may be missed.", "The remaining notes are on the crystal's structure and ground state.", "The crystal lies 9 meV per atom above another structure of this formula, a measured one (COD 2228075) in space group P2_1/c."], "on_the_method": {"known_error": "This sort of defect wasn't checked systematically, but donors' levels deeper than 0.1 eV were 0.3 eV from measured ones on average, and anion vacancies' 0.5 eV."}}, "run_times": {"this_property": ["Our DFT code, r²SCAN single point (28 atoms, 24 k-points): 37 s on 4 vCPUs (Intel Xeon).", "Our DFT code, HSE06 single point with band energies (28 atoms, 45 k-points, bands at 4 k-points): 10 min on 16 vCPUs (Intel Xeon).", "Our DFT code, r²SCAN single point with band energies (28 atoms, 54 k-points, bands at 4 k-points): 16 s on 16 vCPUs (Intel Xeon).", "Our DFT code, r²SCAN DFPT Γ-point phonons, permittivity and Born charges with their ground state (28 atoms, 54 k-points, further k-points of its own for the field's response): 5.4 min on 16 vCPUs (Intel Xeon).", "pydefect, finite-size charge corrections, 16 runs: 2 to 4 s each on 4 vCPUs, summing to 34 s.", "Its runs, timed or not, include those on the perfect crystal, and the semilocal search for the defect's structures."]}}